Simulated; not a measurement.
{"formula": "AuHI", "space_group": "Fmmm", "property": "spin–orbit splittings at the band edges", "method": {"name": "r²SCAN with spin–orbit coupling", "program": "dft", "known_error": "In our tests on 11 semiconductors with no atom heavier than tellurium, r²SCAN's split-off energies were typically 5% under the measured ones (in Carrier and Wei, arXiv:cond-mat/0403409), while its gaps are usually too narrow, and its spin splittings have had only one test against measurement (Sakano et al., arXiv:1205.3005)."}, "notes": ["The bands, and so the gap, were made self-consistent with spin–orbit coupling, with no atom moved.", "The crystal has an inversion, which with time reversal keeps every level twofold, so no band's spins are split.", "Coordinates of k are in the reciprocal axes of the conventional cell.", "The remaining notes are on the crystal's structure and ground state.", "In our tests on compounds of Rh, Ir, Pd, Pt or Au with oxygen or a halogen, the gap in r²SCAN+rVV10 was typically 30 to 50% narrower than HSE06's, which may itself be too wide."], "values": {"r²SCAN_gap_without_the_coupling_eV": 1.76, "r²SCAN_gap_with_the_coupling_eV": 1.71, "valence_top_at": "near k = (0.43, 0.02, 0)", "conduction_bottom_at": "zone-boundary point k = (1, 0, 0)", "valence_spin_splitting_meV": 0, "valence_spin_splitting_coefficient_α_eV_Å": 0, "conduction_spin_splitting_meV": 0, "conduction_spin_splitting_coefficient_α_eV_Å": 0}, "structure": {"cell": {"a": 6.516, "b": 6.653, "c": 12.819}, "sites": [["Au", "8g", 0.2093, 0, 0], ["H", "8i", 0, 0, 0.0836], ["I", "8i", 0, 0, 0.347]], "relaxed_in": "r²SCAN+rVV10", "starting_structure": "a calculated one from the Alexandria database"}, "ground_state": {"method": "r²SCAN+rVV10", "program": "dft", "energy_above_hull_meV_per_atom": 24, "magnetic_order": "none"}, "notes_on_the_results": {"notes": ["Without the coupling, neither edge is a threefold level that lies clear of the other bands, so no split-off energy is given."]}, "run_times": {"this_property": ["r²SCAN single point, 2 runs (6 atoms): 7 s (75 k-points) and 13 s (256 k-points) on 4 vCPUs (Intel Xeon).", "r²SCAN single point with band energies, 2 runs (6 atoms, 75 k-points): 8 s (bands at 88 k-points) and 9 s (bands at 25 k-points) on 4 vCPUs (Intel Xeon).", "r²SCAN+SOC single point with band energies (6 atoms, 75 k-points, with a search for the band edges over many further k-points): 19 s on 16 vCPUs (Intel Xeon).", "Together these used 7.5 vCPU-minutes."]}}